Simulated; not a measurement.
{"formula": "Sr2SeO5", "space_group": "I4mm", "property": "refractive index and optical absorption", "method": {"name": "r²SCAN by independent particles, moved to HSE06's gap, without excitons, local fields, phonons or spin–orbit coupling", "program": "dft", "known_error": "In our tests on 54 crystals with direct gaps over 1.2 eV, it missed the refractive index measured below the gap by 3% on average, while Abbe numbers were about a quarter too high, and absorption near the edge was often only half the measured."}, "notes": ["The onsets share the error of HSE06's gap. In our tests on 150 semiconductors to which it gave 1 to 4 eV, HSE06 missed the measured gap by 0.3 eV on average, and was up to about 1 eV too narrow in ionic ones.", "The remaining notes are on the crystal's structure and ground state.", "The gap in r²SCAN is typically 20 to 30% too narrow, by our tests."], "values": {"refractive_index_at_long_wavelengths": 1.78, "electronic_permittivity": 3.16, "refractive_index_at_589_nm": 1.8, "refractive_index_at_589_nm_by_polarisation": {"across c": 1.83, "along c": 1.75}, "birefringence_at_long_wavelengths": 0.075, "birefringence_at_589_nm": 0.084, "abbe_number": 44, "onset_of_direct_absorption_at_1_per_μm_eV": 4.79, "onset_above_band_gap_eV": 0.97, "onset_of_direct_absorption_at_10_per_μm_eV": 5.61, "direct_absorption_at_589_nm_per_μm": 0, "efficiency_of_an_ideal_solar_cell_0.5_μm_thick_by_direct_absorption_percent": 0.0}, "structure": {"cell": {"a": 5.742, "c": 7.209}, "sites": [["Sr", "4b", 0, 0.5, 0], ["Se", "2a", 0, 0, 0.2314], ["O", "2a", 0, 0, 0.0017], ["O", "8c", 0.2128, 0.2128, 0.2826]], "relaxed_in": "r²SCAN", "starting_structure": "a calculated one from the Alexandria database"}, "ground_state": {"method": "r²SCAN", "program": "dft", "energy_above_hull_meV_per_atom": 89, "magnetic_order": "none"}, "notes_on_the_results": {"notes": ["Every transition is moved up by 1.26 eV, which makes the least direct gap 3.82 eV, as in HSE06. That is also its band gap.", "The transition across r²SCAN's least direct gap, at Γ, is forbidden or nearly so: its Kane energy 2|p|²/m is under 0.01 eV. The first transition at that point whose mean Kane energy is 1 eV or more lies 1.02 eV higher.", "Direct absorption that is under 1 per μm, but can still matter in a thick piece, begins at the least direct gap of 3.82 eV.", "Some polarisation reaches 1 per μm at 4.59 eV, and at 5.18 eV all of them do, a spread of 0.58 eV. By axis, it is first reached at 4.59 eV across c and 5.18 eV along c.", "Up to 11 eV, the mean ε₂, smoothed by 0.1 eV, has peaks of 1.4 at 6.1 eV, 1.8 at 8.0 eV and 5.8 at 10.7 eV."]}, "run_times": {"this_property": ["HSE06 single point with band energies (8 atoms, 5×5×5 k-mesh, bands at 3 k-points): 20 s on 16 vCPUs (AMD EPYC).", "r²SCAN single point with independent-particle optics (8 atoms, 5×5×5 k-mesh, 69 bands, k·p interpolation between the k-points): 25 s on 4 vCPUs (AMD EPYC).", "r²SCAN single point with independent-particle optics (8 atoms, 5×5×5 k-mesh, 1 k-point for the optics, 24 empty bands): 10 s on 4 vCPUs (AMD EPYC).", "Together these used 7.7 vCPU-minutes."]}}